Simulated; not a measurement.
{"formula": "Ti2Ni2IrPdAl2", "space_group": "P-4m2", "property": "orbital make-up of the electronic states", "method": {"name": "r²SCAN, with Löwdin's projections of the states", "program": "our DFT code", "known_error": "In our tests on 61 crystals, our DFT code and VASP agreed within 0.05 eV on a centre and 1 point on a share nine times in ten, but another choice of orbitals often changes a share by 10 to 60% of itself, and typically moves a centre by 0.1 eV, or by 0.3 for an early metal's d and 0.7 for a metal's p."}, "notes": ["Our DFT code projects the states on free atoms' orbitals, made orthogonal by Löwdin's method, and our own script averages over energy, so counts and shares are approximate.", "A shell's centre is the mean energy of the middle 80% of its filled states, over all its element's atoms, and its marks are the means around their 10% and 90% points. Its count includes its share of the bonds, so a formally empty shell has one too.", "Energies are from the Fermi level, and states are counted down to −12 eV, or −17 for Ti 3d and Al 3p. A shell may have gaps between its marks, so its centre is a mean and needn't be a level. Weight in a distant band can pull a mark far out, and the centre too.", "Densities of states are of both spins, and are converged to about 5%, except beside narrow peaks and in dips. Those at the Fermi level are averaged over about 0.1 eV, so beside a steep edge they take in its tail.", "The rest of the states lies in shells that aren't named, such as most elements' outer s, or in no orbital, as between the atoms. Most metals' empty p shells aren't projected on, so their neighbours' counts and shares take in part of that weight.", "These states are calculated without spin–orbit coupling, which would split Ir 5d."], "caution": "The crystal's structure or ground state is in some doubt; see the notes after the results.", "values": {"filled_shells": {"Ti 3d": {"electrons_per_atom": 2.9, "centre_eV": -2.8, "lower_mark_eV": -5.6, "upper_mark_eV": -0.5}, "Ni 3d": {"electrons_per_atom": 8.9, "centre_eV": -2.41, "lower_mark_eV": -3.9, "upper_mark_eV": -1.2}, "Ir 5d": {"electrons_per_atom": 8.0, "centre_eV": -3.89, "lower_mark_eV": -5.6, "upper_mark_eV": -1.9}, "Pd 4d": {"electrons_per_atom": 9.2, "centre_eV": -4.46, "lower_mark_eV": -5.7, "upper_mark_eV": -2.5}, "Al 3p": {"electrons_per_atom": 2.6, "centre_eV": -3.89, "lower_mark_eV": -6.6, "upper_mark_eV": -1.0}}, "states_at_the_fermi_level_per_eV_per_atom": 0.68, "mean_states_per_eV_per_atom_in_ranges_from_the_fermi_level": {"−1.5 to 0 eV": 0.46, "−0.3 to 0 eV": 0.45, "0 to 0.3 eV": 0.81, "0 to 1.5 eV": 0.87}, "shares_at_the_fermi_level_percent": {"Ti 3d": 34, "Ni 3d": 33, "Al 3p": 11, "Ir 5d": 9, "Pd 4d": 6, "the rest": 8}, "states_at_the_fermi_level_per_eV_per_atom_of_its_element": {"Ti 3d": 0.93, "Ni 3d": 0.9, "Ir 5d": 0.48, "Pd 4d": 0.31, "Al 3p": 0.29}}, "structure": {"cell": {"a": 4.237, "c": 6.091}, "sites": [["Ti", "2g", 0, 0.5, 0.245], ["Ni", "1a", 0, 0, 0], ["Ni", "1c", 0.5, 0.5, 0.5], ["Ir", "1b", 0.5, 0.5, 0], ["Pd", "1d", 0, 0, 0.5], ["Al", "2g", 0, 0.5, 0.7485]], "relaxed_in": "r²SCAN", "starting_structure": "a calculated one from the Open Quantum Materials Database"}, "ground_state": {"method": "r²SCAN", "program": "our DFT code", "energy_above_hull_meV_per_atom": 29, "magnetic_order": "antiferromagnetic"}, "notes_on_the_results": {"notes": ["Within 1.5 eV of the Fermi level the density of states, per eV and atom and averaged over about 0.1 eV, is highest (1.62) at the upper end of that range. Within 1.5 eV of the Fermi level it is lowest (0.12) at −1.25 eV.", "The remaining notes are on the crystal's structure and ground state.", "Only some starts reach its moments, and DFT often gives such a metal moments that the real one lacks, so this one's may not be real."]}, "run_times": {"this_property": ["Our DFT code, r²SCAN single point with density of states (16 atoms, 225 k-points, 1,600-point k-mesh for the density of states, spin-polarised): 3.3 min on 16 vCPUs (AMD EPYC)."]}}